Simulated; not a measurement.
{"formula": "Hf3TiZn8", "space_group": "P3m1", "property": "plasma frequency and Fermi velocity", "method": {"name": "r²SCAN", "program": "The DFT code and BoltzTraP2 26.3.1", "known_error": "In our tests on 28 metals, its plasma frequencies missed the measured ones by 13% in the median and were mostly too high, most of all in the magnets Fe and FeSn, at 1.7 and 2.6 times the measured."}, "notes": ["BoltzTraP2 interpolated the bands from 481 irreducible k-points. The sums over the Fermi surface are at 300 K, without spin–orbit coupling. The plasma frequency is Drude's, unscreened. All electrons are taken to have one mean free path λ, which isn't calculated. Correlations that make electrons heavier are left out.", "These are the figures of the magnetic order that is given, and can change much with that order.", "The remaining notes are on the crystal's structure and ground state.", "r²SCAN can give a metal moments that are too large, or that the real one lacks, and can choose the wrong order."], "caution": "The crystal's structure or ground state is in some doubt; see the notes after the results.", "structure": {"cell": {"a": 5.14, "c": 8.283}, "sites": [["Hf", "1a", 0, 0, 0], ["Hf", "1a", 0, 0, 0.3715], ["Hf", "1b", "1/3", "2/3", 0.5115], ["Ti", "1b", "1/3", "2/3", 0.8737], ["Zn", "1c", "2/3", "1/3", 0.4402], ["Zn", "1c", "2/3", "1/3", 0.9384], ["Zn", "3d", 0.4949, 0.5051, 0.1879], ["Zn", "3d", 0.8381, 0.1619, 0.6899]], "relaxed_in": "r²SCAN", "starting_structure": "a calculated one from the Alexandria database"}, "values": {"plasma_frequency_eV": 2.62, "rms_fermi_velocity_1e5_m_per_s": 3.55, "resistivity_times_mean_free_path_1e-16_ohm_m2": 26.6, "lowest_plasma_frequency_eV": 1.67, "highest_plasma_frequency_eV": 2.99, "resistivity_times_mean_free_path_along_best_axis_1e-16_ohm_m2": 20.9, "resistivity_times_mean_free_path_along_worst_axis_1e-16_ohm_m2": 58.7}, "ground_state": {"method": "r²SCAN", "program": "dft", "energy_above_hull_meV_per_atom": 0, "magnetic_order": "antiferromagnetic", "kind_of_order_is_decided_in_this_method": false}, "notes_on_the_results": {"notes": ["The plasma frequency is 2.99 eV in the ab plane and 1.67 along c, with a root mean square of 2.62. On their own k-mesh, these sums have 0.33 states per eV and atom at the Fermi level.", "The resistivity times λ is 20.9 × 10⁻¹⁶ Ω m² in the ab plane and 58.7 along c, with a harmonic mean of 26.6.", "The remaining notes are on the crystal's structure and ground state.", "The magnetic order is undecided, since the lowest states are too close to rank with confidence."]}, "run_times": {"this_property": ["r²SCAN single point with band energies, 7 runs (24 atoms, 288 k-points, spin-polarised): from 90 s (bands at 27 k-points) to 9.5 min (bands at 481 k-points) on 16 vCPUs (Intel Xeon), summing to 42 min.", "BoltzTraP2, band interpolation and Boltzmann transport, 4 runs (24 atoms): from 3 s (24 bands, 27 irreducible k-points) to 6 s (30 bands, 481 irreducible k-points) on 4 vCPUs (AMD EPYC), summing to 16 s.", "Together these used 11 vCPU-hours."]}}